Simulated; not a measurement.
{"case": "Ga in place of Si at the interface of SiO₂ on Si(110), abrupt model", "method": "The results below are calculated by density functional theory, and not measured. Each follows the name of its functional. The learned potential PET-MAD relaxed 296 starting structures. From its lowest and displacements of the best, r²SCAN in our DFT code (PAW, 500 eV, Gaussian smearing of 0.1 eV) relaxed 37 to 0.02 eV/Å on a shifted 3×3 k-mesh, and gave the listed sites' values on 6×5. The slab has a dipole correction. Its two ends are held, at the distance that PET-MAD's relaxation or else the clean cell gave, unless r²SCAN's stress across it was over 0.3 GPa and so reset that. HSE06, also in our DFT code, ran on the whole cell at r²SCAN's structures. Its value is its difference from r²SCAN on 3×3, added to r²SCAN's. Taking that on 2×2 instead moves the energies and shifts that are given by up to 0.04 eV. For the lower density, only each region's lowest site, and any undistorted rival of a distorted one, were relaxed again by r²SCAN in a wider cell, with spin where they had it and values on 3×3. The meshes leave a change of under about 0.03 eV between the densities unresolved. A site has spin only where a moment is given. Nothing has spin–orbit coupling.", "check_against_measurements": "This method failed its check against measurements: at Si/SiO₂, r²SCAN missed six segregation energies from silicon's interior by 0.46 eV (root mean square), binding all five donors and acceptors 0.4 to 0.5 eV too weakly, and HSE06 did no better. Four energies that involve the oxide's interior put the dopant 2.5 to 4.6 eV too high there, and five potential steps missed measured changes in the band offset, mostly at unknown densities of dopant, by 1.06 eV, against 0.64 eV for guessing no change. No measurement tested the offsets themselves, which site is lowest, or any interface but SiO₂ on Si and on SiC.", "numerical_checks": "In 13 cases at insulators, r²SCAN single points in VASP came within 0.06 eV of our DFT code's for one segregation energy each and any shift, and a finer k-mesh moved those by up to 0.03 eV. A longer search found one lower site for that energy, of N by 0.18 eV, and a form of Se in Si that only a dense sheet can take.", "limits": "This is one ordered interface at 0 K, with one dopant atom in each cell. It has no steps, dislocations, vacancies, clusters or second phases, which can dominate a real sample, and nothing tests whether so much of the dopant would dissolve.", "interface": "Calculated figures here are r²SCAN's, unless another method is named. The slab has 30 Å of Si(110), at r²SCAN's lattice constant (a = 5.444 Å), under 16 Å of SiO₂. The oxide is one small network of SiO₄ tetrahedra, of about 2.2 g/cm³ on average, which stands in for the glass but repeats with the cell. The middle of its widest cage is about 2.9 Å from the nearest atom. No bond dangles, and hydrogen closes both outer faces. The cell has six Si atoms that bond both to O and to the semiconductor, with which they are counted. They lie in one plane, and each has one O neighbour. It is from 176 networks that were annealed by switching bonds under a model of springs. Of the denser ones with this bonding, the learned potential PET-MAD picked and annealed four of low energy, and r²SCAN's energies chose among those. A real interface has many local structures, and this is only one. It was relaxed in r²SCAN with its top free, and its outer atoms at both ends are held from then on. Two dozen coolings of 3 ps with PET-MAD, which began at 700 to 1900 K, all returned to it.", "definitions": "The segregation energy is that of the cell with Ga on the lowest site found at the interface, less that with it on the lowest found in one side's interior, both in place of Si. It is negative where the dopant prefers the interface, which reaches from about 4.8 Å under the boundary to 3.0 Å over it. The boundary is the height at which Si, below, meets SiO₂. The energies in sites count from that lowest site at the interface. Every cell is neutral and has one dopant, so in an interior too the dopants form a sheet. Its carriers can pass to the other side, 1 to 2 nm away, so that reference isn't a bulk crystal's at a set Fermi level. The shift, or potential step, is the rise that the dopant gives to the bands of SiO₂ against those of Si, from the electrostatic potential at each side's deep atoms. Ga was also tried in place of O or as an interstitial, with DFT only where the potential put that near the lowest. Sites that replace different atoms are compared at the chemical potentials that the crystals Si and SiO₂ set, which is the oxygen-poor limit, with silica or germania in the quartz form.", "warnings": ["Some of these results are doubtful; see the notes after them."], "dopant_density_in_1e14_per_cm2": 1.59, "segregation_energy_eV": {"from the interior of Si": {"r2SCAN": -0.06, "HSE06": -0.07}, "from the interior of SiO₂": {"r2SCAN": null, "HSE06": null}}, "potential_step_eV": {"r2SCAN": 0.23, "HSE06": 0.23}, "lowest_site_at_the_interface": {"relaxed_in": "r2SCAN", "place": "the third atomic layer of Si", "sort": "in place of Si", "height_over_the_boundary_A": -4.4, "neighbours": "4 Si at 2.40 to 2.42 Å", "replaces_atom": 14}, "partition_energy_eV": {"inside SiO₂ less inside Si": {"r2SCAN": null, "HSE06": null}}, "at_a_lower_density_in_r2SCAN": {"dopant_density_in_1e14_per_cm2": 0.8, "segregation_energy_eV": {"from the interior of Si": -0.08, "from the interior of SiO₂": null}, "potential_step_eV": 0.16, "neighbours_at_the_interface": "4 Si at 2.40 to 2.41 Å"}, "sites": [{"relaxed_in": "r2SCAN", "place": "the interior of Si", "sort": "in place of Si", "height_over_the_boundary_A": -14.1, "neighbours": "4 Si at 2.38 to 2.41 Å", "replaces_atom": 43, "counts_as_the_interface": false, "energy_eV": {"r2SCAN": 0.06, "HSE06": 0.07}}, {"relaxed_in": "r2SCAN", "place": "the fifth atomic layer of Si", "sort": "in place of Si", "height_over_the_boundary_A": -8.3, "neighbours": "4 Si at 2.39 to 2.42 Å", "replaces_atom": 25, "counts_as_the_interface": false, "energy_eV": {"r2SCAN": 0.05}}, {"relaxed_in": "r2SCAN", "place": "the third atomic layer of Si", "sort": "in place of Si", "height_over_the_boundary_A": -4.4, "neighbours": "4 Si at 2.40 to 2.42 Å", "replaces_atom": 14, "counts_as_the_interface": true, "energy_eV": {"r2SCAN": 0.0, "HSE06": 0.0}, "potential_step_eV": {"r2SCAN": 0.23, "HSE06": 0.23}}, {"relaxed_in": "r2SCAN", "place": "the second atomic layer of Si", "sort": "in place of Si", "height_over_the_boundary_A": -2.6, "neighbours": "4 Si at 2.37 to 2.44 Å", "replaces_atom": 10, "counts_as_the_interface": true, "energy_eV": {"r2SCAN": 0.07}, "potential_step_eV": {"r2SCAN": 0.24}}, {"relaxed_in": "r2SCAN", "place": "the second atomic layer of Si", "sort": "in place of Si", "height_over_the_boundary_A": -2.5, "neighbours": "4 Si at 2.39 to 2.45 Å", "replaces_atom": 7, "counts_as_the_interface": true, "energy_eV": {"r2SCAN": 0.05}, "potential_step_eV": {"r2SCAN": 0.27}}, {"relaxed_in": "r2SCAN", "place": "the second atomic layer of Si", "sort": "in place of Si", "height_over_the_boundary_A": -2.5, "neighbours": "4 Si at 2.37 to 2.43 Å", "replaces_atom": 11, "counts_as_the_interface": true, "energy_eV": {"r2SCAN": 0.04, "HSE06": 0.02}, "potential_step_eV": {"r2SCAN": 0.21, "HSE06": 0.15}}, {"relaxed_in": "r2SCAN", "place": "the first atomic layer of Si", "sort": "in place of Si", "height_over_the_boundary_A": -0.5, "neighbours": "1 O at 1.85 Å and 3 Si at 2.43 to 2.51 Å", "replaces_atom": 4, "counts_as_the_interface": true, "energy_eV": {"r2SCAN": 0.34}, "potential_step_eV": {"r2SCAN": 0.38}}, {"relaxed_in": "r2SCAN", "place": "the interior of SiO₂", "sort": "in place of Si", "height_over_the_boundary_A": 6.4, "neighbours": "4 O at 1.80 to 1.83 Å", "replaces_atom": 112, "moment_muB": {"r2SCAN": 0.5}, "counts_as_the_interface": false, "energy_eV": {"r2SCAN": 4.52}, "raises_the_upper_ends_levels_against_the_lowers_by_eV": {"r2SCAN": 2.56}}, {"relaxed_in": "r2SCAN", "place": "the interior of SiO₂", "sort": "in place of Si", "height_over_the_boundary_A": 8.2, "neighbours": "4 O at 1.80 to 1.83 Å", "replaces_atom": 110, "moment_muB": {"r2SCAN": 0.5}, "counts_as_the_interface": false, "energy_eV": {"r2SCAN": 4.65}, "raises_the_upper_ends_levels_against_the_lowers_by_eV": {"r2SCAN": 2.58}}, {"relaxed_in": "r2SCAN", "place": "the interior of SiO₂", "sort": "as an interstitial", "height_over_the_boundary_A": 9.9, "neighbours": "2 O at 2.50 to 2.85 Å and 2 Si at 3.57 to 3.63 Å", "moment_muB": {"r2SCAN": 0.8}, "counts_as_the_interface": false, "energy_eV": {"r2SCAN": 1.91}, "raises_the_upper_ends_levels_against_the_lowers_by_eV": {"r2SCAN": -2.02}}], "change_in_an_electrons_potential_energy": {"about": "In r²SCAN, with the dopant on that lowest site: the median over the other atoms in slices of 4 Å, against the deep atoms of Si.", "height_over_the_boundary_A": [-30, -27, -23, -18, -13, -9, -6, -2, 2, 6, 10, 14, 16], "eV": [-0.01, -0.01, -0.01, 0.01, 0.05, 0.13, 0.22, 0.21, 0.21, 0.23, 0.23, 0.23, 0.23]}, "why_null": ["For r²SCAN's segregation energy from SiO₂, HSE06's segregation energy from SiO₂, r²SCAN's partition energy, HSE06's partition energy and the lower density's energy from SiO₂: inside SiO₂ the dopant trades charge with Si, so that its energy there is largely that of charging the slab, and depends on its depth."], "structures": {"about": "Cartesian positions in Å, both relaxed in r²SCAN. The doped one has the lowest site at the interface, and began from PET-MAD's relaxed structure. Atoms count from 1.", "cell": [[6.668, 0.0, 0.0], [0.0, 9.4299, 0.0], [0.0, 0.0, 60.9829]], "boundary_z": 37.24, "held_atoms": [91, 92, 93, 94, 95, 96, 97, 98, 99, 100, 101, 102, 104, 106, 117, 118, 125, 126, 127, 128, 137, 143, 154, 155, 166], "clean": ["Si 4.571 6.279 36.645", "Si 4.229 8.581 36.469", "Si 6.435 0.035 36.541", "Si 2.240 3.144 36.678", "Si 2.342 5.548 36.614", "Si 6.650 2.376 36.576", "Si 3.304 2.419 34.663", "Si 5.580 3.126 34.613", "Si 3.209 0.052 34.579", "Si 1.186 6.282 34.656", "Si 5.652 5.469 34.716", "Si 0.985 8.660 34.629", "Si 2.216 3.166 32.716", "Si 4.475 6.299 32.797", "Si 4.385 8.659 32.703", "Si 2.254 5.518 32.715", "Si 6.608 0.000 32.681", "Si 0.001 2.353 32.690", "Si 5.564 5.518 30.839", "Si 5.549 3.158 30.787", "Si 1.079 8.649 30.774", "Si 1.122 6.297 30.797", "Si 3.300 0.005 30.772", "Si 3.328 2.365 30.798", "Si 4.448 6.295 28.897", "Si 4.425 8.651 28.858", "Si 6.644 0.012 28.855", "Si 2.217 3.151 28.871", "Si 2.225 5.507 28.873", "Si 6.659 2.371 28.864", "Si 3.327 2.365 26.945", "Si 5.549 3.153 26.941", "Si 3.319 0.007 26.935", "Si 1.109 6.295 26.949", "Si 5.553 5.510 26.962", "Si 1.097 8.653 26.938", "Si 2.216 3.151 25.020", "Si 4.441 6.294 25.031", "Si 4.435 8.651 25.015", "Si 2.218 5.509 25.023", "Si 6.657 0.008 25.014", "Si 6.661 2.366 25.018", "Si 5.551 5.508 23.102", "Si 5.550 3.151 23.094", "Si 1.103 8.651 23.092", "Si 1.106 6.293 23.097", "Si 3.326 0.007 23.091", "Si 3.328 2.364 23.095", "Si 4.440 6.293 21.175", "Si 4.439 8.650 21.168", "Si 6.661 0.006 21.167", "Si 2.217 3.149 21.170", "Si 2.217 5.507 21.172", "Si 6.662 2.364 21.169", "Si 3.329 2.363 19.245", "Si 5.552 3.149 19.244", "Si 3.329 0.005 19.243", "Si 1.107 6.292 19.246", "Si 5.552 5.506 19.248", "Si 1.106 8.649 19.244", "Si 2.219 3.148 17.320", "Si 4.442 6.291 17.322", "Si 4.441 8.648 17.319", "Si 2.219 5.505 17.321", "Si 6.664 0.004 17.319", "Si 6.664 2.362 17.320", "Si 5.553 5.504 15.397", "Si 5.554 3.147 15.395", "Si 1.108 8.648 15.395", "Si 1.108 6.290 15.396", "Si 3.331 0.003 15.394", "Si 3.331 2.361 15.396", "Si 4.443 6.289 13.471", "Si 4.443 8.647 13.470", "Si 6.666 0.003 13.470", "Si 2.220 3.146 13.470", "Si 2.220 5.503 13.471", "Si 6.666 2.360 13.471", "Si 3.333 2.359 11.547", "Si 5.555 3.145 11.547", "Si 3.332 0.002 11.546", "Si 1.109 6.289 11.547", "Si 5.555 5.502 11.547", "Si 1.110 8.646 11.547", "Si 2.221 3.145 9.626", "Si 4.443 6.288 9.626", "Si 4.446 8.644 9.626", "Si 2.223 5.501 9.627", "Si 6.666 0.002 9.626", "Si 0.001 2.357 9.626", "Si 5.557 5.501 7.713", "Si 5.557 3.143 7.713", "Si 1.111 8.644 7.713", "Si 1.111 6.287 7.713", "Si 3.334 0.000 7.713", "Si 3.334 2.357 7.713", "H 4.857 5.996 6.500", "H 6.257 2.648 6.500", "H 0.411 9.139 6.500", "H 1.811 5.792 6.500", "H 4.034 8.935 6.500", "H 2.634 2.852 6.500", "Si 4.274 1.048 41.180", "Si 6.272 7.637 53.025", "Si 4.802 2.743 46.006", "Si 1.332 0.347 51.787", "Si 0.425 6.705 47.900", "Si 3.953 4.402 43.784", "Si 2.494 8.519 49.244", "Si 0.577 8.476 45.537", "Si 4.828 5.593 39.703", "Si 6.190 1.071 43.746", "Si 1.871 2.492 42.396", "Si 2.249 1.293 47.078", "Si 6.578 4.804 42.022", "Si 1.967 6.720 43.481", "Si 3.644 4.397 51.388", "Si 1.376 5.058 53.202", "Si 4.918 6.892 50.216", "Si 0.308 3.654 47.938", "Si 3.022 7.815 40.930", "Si 0.970 3.230 50.886", "Si 4.476 2.793 38.754", "Si 1.809 8.033 38.304", "H 2.606 0.671 52.447", "H 4.770 3.609 51.876", "H 1.354 4.396 54.510", "H 5.333 7.725 54.144", "O 3.150 8.764 37.726", "O 1.012 1.420 43.235", "O 1.479 2.662 47.446", "O 5.158 1.238 42.516", "O 6.112 6.730 49.164", "O 3.151 2.434 37.880", "O 2.795 1.695 41.339", "O 1.851 7.340 48.343", "O 2.905 5.140 52.645", "O 1.627 7.459 44.861", "O 4.143 4.142 39.559", "O 6.168 5.502 40.614", "O 6.495 7.634 46.705", "O 0.851 3.527 41.676", "O 5.483 7.236 51.678", "O 4.911 1.679 39.835", "O 5.569 3.108 47.370", "O 1.568 8.754 50.550", "O 3.301 5.856 43.693", "O 0.481 8.817 37.865", "O 3.603 1.708 46.306", "O 6.211 9.009 44.397", "O 5.806 2.084 44.934", "O 5.246 4.325 42.812", "O 2.604 0.478 48.426", "O 0.521 4.199 52.108", "O 0.326 9.074 52.838", "O 2.570 3.403 50.676", "O 1.343 0.333 46.149", "O 1.835 8.144 39.901", "O 2.863 3.289 43.377", "O 5.754 3.048 37.795", "O 0.614 5.165 47.426", "O 4.194 8.904 40.903", "O 3.713 6.426 40.514", "O 0.188 3.654 49.548", "O 2.327 7.825 42.374", "O 0.743 6.530 53.349", "O 4.311 4.130 45.334", "O 1.723 6.467 37.855", "O 0.627 1.699 51.241", "O 3.970 8.090 49.709", "O 5.160 6.146 38.209", "O 4.092 5.506 50.300", "O 0.724 5.819 42.975"], "doped": ["Si 4.624 6.265 36.654", "Si 4.228 8.571 36.430", "Si 6.451 0.015 36.503", "Si 2.266 3.144 36.649", "Si 2.378 5.552 36.578", "Si 6.671 2.360 36.554", "Si 3.315 2.437 34.629", "Si 5.612 3.116 34.595", "Si 3.220 0.062 34.538", "Si 1.213 6.264 34.625", "Si 5.670 5.463 34.734", "Si 0.986 8.651 34.583", "Si 2.227 3.170 32.670", "Ga 4.505 6.292 32.785", "Si 4.366 8.688 32.656", "Si 2.216 5.515 32.652", "Si 6.603 -0.003 32.636", "Si 0.005 2.355 32.647", "Si 5.550 5.498 30.759", "Si 5.564 3.149 30.725", "Si 1.074 8.640 30.726", "Si 1.105 6.281 30.736", "Si 3.298 0.017 30.725", "Si 3.327 2.373 30.739", "Si 4.449 6.281 28.831", "Si 4.421 8.640 28.812", "Si 6.644 -0.005 28.802", "Si 2.213 3.155 28.815", "Si 2.224 5.508 28.808", "Si 6.663 2.349 28.805", "Si 3.326 2.356 26.893", "Si 5.547 3.147 26.890", "Si 3.318 -0.001 26.888", "Si 1.103 6.288 26.889", "Si 5.549 5.503 26.892", "Si 1.096 8.642 26.882", "Si 2.213 3.144 24.970", "Si 4.436 6.288 24.968", "Si 4.432 8.645 24.964", "Si 2.215 5.500 24.966", "Si 6.654 0.002 24.963", "Si 6.659 2.358 24.965", "Si 5.548 5.502 23.043", "Si 5.547 3.145 23.043", "Si 1.101 8.645 23.041", "Si 1.102 6.288 23.043", "Si 3.323 0.001 23.041", "Si 3.325 2.358 23.044", "Si 4.437 6.288 21.119", "Si 4.436 8.645 21.118", "Si 6.659 0.001 21.117", "Si 2.214 3.145 21.120", "Si 2.215 5.502 21.119", "Si 6.660 2.358 21.119", "Si 3.327 2.359 19.196", "Si 5.549 3.145 19.195", "Si 3.326 0.002 19.194", "Si 1.104 6.288 19.195", "Si 5.550 5.502 19.195", "Si 1.104 8.645 19.194", "Si 2.217 3.145 17.272", "Si 4.440 6.288 17.271", "Si 4.439 8.645 17.271", "Si 2.217 5.502 17.271", "Si 6.662 0.001 17.270", "Si 6.662 2.359 17.271", "Si 5.552 5.502 15.347", "Si 5.552 3.145 15.347", "Si 1.106 8.645 15.347", "Si 1.107 6.288 15.347", "Si 3.329 0.001 15.347", "Si 3.329 2.359 15.348", "Si 4.442 6.288 13.423", "Si 4.442 8.645 13.423", "Si 6.664 0.001 13.423", "Si 2.219 3.144 13.424", "Si 2.219 5.501 13.424", "Si 6.664 2.358 13.424", "Si 3.332 2.358 11.502", "Si 5.554 3.144 11.501", "Si 3.331 0.001 11.501", "Si 1.108 6.288 11.501", "Si 5.555 5.501 11.502", "Si 1.110 8.644 11.501", "Si 2.220 3.144 9.581", "Si 4.443 6.288 9.581", "Si 4.445 8.643 9.582", "Si 2.223 5.500 9.582", "Si 6.665 0.001 9.581", "Si 0.000 2.357 9.582", "Si 5.557 5.501 7.669", "Si 5.557 3.143 7.669", "Si 1.111 8.644 7.669", "Si 1.111 6.287 7.669", "Si 3.334 0.000 7.669", "Si 3.334 2.357 7.669", "H 4.857 5.996 6.457", "H 6.257 2.648 6.457", "H 0.411 9.139 6.457", "H 1.811 5.792 6.457", "H 4.034 8.935 6.457", "H 2.634 2.852 6.457", "Si 4.266 1.036 41.173", "Si 6.272 7.637 53.025", "Si 4.799 2.741 46.000", "Si 1.332 0.347 51.787", "Si 0.425 6.703 47.900", "Si 3.940 4.396 43.780", "Si 2.493 8.518 49.244", "Si 0.575 8.476 45.533", "Si 4.832 5.590 39.715", "Si 6.182 1.065 43.739", "Si 1.864 2.484 42.391", "Si 2.248 1.291 47.076", "Si 6.569 4.793 42.031", "Si 1.955 6.710 43.479", "Si 3.644 4.397 51.388", "Si 1.376 5.058 53.202", "Si 4.917 6.892 50.215", "Si 0.308 3.652 47.935", "Si 3.008 7.798 40.920", "Si 0.969 3.230 50.885", "Si 4.496 2.779 38.739", "Si 1.820 8.022 38.273", "H 2.606 0.671 52.447", "H 4.770 3.609 51.876", "H 1.354 4.396 54.510", "H 5.333 7.725 54.144", "O 3.155 8.761 37.689", "O 1.005 1.408 43.227", "O 1.479 2.660 47.444", "O 5.152 1.228 42.508", "O 6.109 6.731 49.161", "O 3.175 2.437 37.854", "O 2.790 1.691 41.333", "O 1.851 7.337 48.344", "O 2.905 5.140 52.645", "O 1.628 7.464 44.854", "O 4.175 4.130 39.546", "O 6.168 5.510 40.632", "O 6.498 7.631 46.702", "O 0.842 3.519 41.674", "O 5.483 7.236 51.678", "O 4.902 1.657 39.823", "O 5.570 3.109 47.361", "O 1.567 8.754 50.549", "O 3.294 5.853 43.685", "O 0.485 8.790 37.829", "O 3.603 1.704 46.306", "O 6.204 9.006 44.398", "O 5.800 2.082 44.924", "O 5.231 4.309 42.807", "O 2.602 0.475 48.423", "O 0.521 4.199 52.108", "O 0.326 9.074 52.838", "O 2.569 3.404 50.675", "O 1.341 0.332 46.145", "O 1.843 8.136 39.868", "O 2.849 3.283 43.377", "O 5.782 3.016 37.787", "O 0.615 5.163 47.428", "O 4.180 8.888 40.912", "O 3.700 6.403 40.523", "O 0.186 3.649 49.546", "O 2.286 7.802 42.351", "O 0.743 6.530 53.349", "O 4.301 4.126 45.330", "O 1.748 6.457 37.824", "O 0.626 1.699 51.242", "O 3.969 8.090 49.710", "O 5.168 6.170 38.234", "O 4.093 5.506 50.300", "O 0.710 5.794 43.004"]}, "notes_on_the_results": {"warnings": ["The doped cell has a partly filled band. So its step includes the band bending in Si by any carriers that balance the dopant's charge, and isn't a change in the band offset."]}, "run_times": ["r²SCAN relaxation in our DFT code, 41 runs (173 to 346 atoms): 79 to 1,402 s each on 16 vCPUs (AMD EPYC).", "search of the dopant's sites with the learned potential PET-MAD (173 atoms): 914 s on 16 vCPUs (AMD EPYC).", "r²SCAN single point in our DFT code, 27 runs (2 to 346 atoms): 4 to 439 s each on 16 vCPUs (AMD EPYC).", "r²SCAN single point in our DFT code, 3 runs (173 to 174 atoms): 687 to 877 s each on 32 vCPUs (AMD EPYC).", "HSE06 single point in our DFT code, 4 runs (173 atoms): 136 to 220 s each on 32 vCPUs (AMD EPYC).", "HSE06 single point in our DFT code, 4 runs (173 atoms): 112 to 129 s each on 16 vCPUs (AMD EPYC).", "r²SCAN band edges of a bulk crystal in our DFT code, 2 runs (2 atoms): 4 to 5 s each on 16 vCPUs (AMD EPYC).", "HSE06 band edges of a bulk crystal in our DFT code (2 atoms): 6 s on 16 vCPUs (AMD EPYC)."]}